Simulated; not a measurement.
{"formula": "FrAtCl4", "space_group": "C2/c", "property": "electric field gradients and quadrupole couplings", "method": {"name": "r²SCAN+rVV10", "program": "dft", "known_error": "In our tests on 74 crystals, 83 quadrupole couplings of various elements lay typically 10% from the measured ones, and within 25% four times in five, though small ones can be far off."}, "notes": ["The gradients are for atoms at rest. Vzz is the tensor's principal value of largest size. A coupling is the size of eQVzz/h, for the isotope's tabulated quadrupole moment Q (Stone, IAEA, INDC(NDS)-0833, 2021). A site's number counts its element's sites in the structure's order.", "Spin–orbit coupling is left out, which can move the gradients at and beside At. In our tests it moved some heavy elements' by next to nothing, and Bi's in Bi₂Se₃ by over half.", "We haven't compared a gradient at Fr and At with measurement, so the known error doesn't cover it.", "The remaining notes are on the crystal's structure and ground state.", "Nearly all the compounds of At and Fr from which the hull is built are copies of like elements' compounds, so a missing competing phase is likelier than usual.", "Spin–orbit coupling, left out unless a result names it, is strong in At. In our r²SCAN tests it raised four astatides' formation energies by 0.2 eV per At atom, lowered KAtF₄'s by as much, and narrowed the astatides' gaps by up to 0.9 eV.", "The gap of a halide in r²SCAN+rVV10 is typically 25 to 35% too narrow, by our tests."], "structure": {"cell": {"a": 12.835, "b": 5.952, "c": 10.882, "beta": 96.54}, "sites": [["Fr", "4e", 0, 0.2507, 0.25], ["At", "4c", 0.25, 0.25, 0], ["Cl", "8f", 0.0517, 0.2471, 0.9258], ["Cl", "8f", 0.223, 0.0838, 0.646]], "relaxed_in": "r²SCAN+rVV10", "starting_structure": "a guess, made by putting other elements into another crystal's structure, with its cell estimated from like compounds, by learned potentials and a fit to DFT's volumes"}, "values": {"sites": {"Fr": {"Vzz_1e21_V_per_m2": 10.8, "asymmetry": 0.57}, "At": {"Vzz_1e21_V_per_m2": -397, "asymmetry": 0.02}, "Cl1": {"Vzz_1e21_V_per_m2": 21.0, "asymmetry": 0.11, "Vzz_axis": "towards a neighbouring At", "isotope": "35Cl", "quadrupole_coupling_size_MHz": 41.4, "highest_NQR_line_MHz": 20.8}, "Cl2": {"Vzz_1e21_V_per_m2": 21.4, "asymmetry": 0.17, "Vzz_axis": "towards a neighbouring At", "isotope": "35Cl", "quadrupole_coupling_size_MHz": 42.3, "highest_NQR_line_MHz": 21.3}}}, "ground_state": {"method": "r²SCAN+rVV10", "program": "dft", "energy_above_hull_meV_per_atom": 0, "magnetic_order": "none"}, "notes_on_the_results": {"notes": ["By Löwdin's projections, Cl1's p orbital along the axis of Vzz holds 1.57 electrons, and the two across it 1.96 each on average; Cl2's p orbital along the axis of Vzz holds 1.57 electrons, and the two across it 1.96 each on average. These counts move charge from anions to cations, so they compare only between sites with like neighbours, and to about 0.03 electron. In our tests such counts followed large changes of a gradient, but not always those of about 10%."]}, "run_times": {"this_property": ["r²SCAN+rVV10 single point with electric field gradients (12 atoms, 108 k-points): 19 s on 16 vCPUs (Intel Xeon).", "r²SCAN+rVV10 single point (12 atoms, 108 k-points): 10 s on 16 vCPUs (AMD EPYC).", "Together these used 7.7 vCPU-minutes."]}}